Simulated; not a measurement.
{"formula": "RbSrOs2O8", "space_group": "C2/m", "property": "relaxed structure and formation energy", "method": {"name": "r²SCAN", "program": "dft", "known_error": "On oxides and halides in our tests, it missed measured formation enthalpies by 0.07 eV per atom and volumes by 1% on average. Its competing phases and elements may have used any of our builds. Put on one zero, their energies agreed within 0.13 meV per atom in nine of ten, but about one magnetic run in fifty ended in another state."}, "notes": ["DFT took every step of the relaxation. No distortion of lower symmetry was looked for, except any that an order of spins or orbitals brings, so the crystal may be unstable against one.", "The values with spin–orbit coupling rest on a further run, with no atom moved and the spins started along c. All the others leave it out.", "The hull is built from a list of measured and predicted phases of these elements, in the same method. Most of those were relaxed by a learned potential and then loosely by DFT, which in a few left the potential's cell as it was.", "In our tests the cohesive energies of 22 transition metals missed by 0.4 eV per atom on average, and a compound carries its elements' errors in proportion.", "The states at the Fermi level are averaged over about 0.1 eV.", "A label such as O1 counts that element's sites, in the structure's order.", "The formation energy is relative to bcc Rb, fcc Sr (ferromagnetic in r²SCAN, unlike the real metal; the moments lower that metal by about 8 meV per Sr atom), hcp Os and O₂ molecules.", "Our list of phases has no other structure of this formula, so none was compared.", "Without a U, r²SCAN can turn an insulating oxide or halide with moments into a metal.", "r²SCAN can give a metal moments that are too large, or that the real one lacks, and can choose the wrong order."], "caution": "Some of these results are doubtful; see the notes after them.", "values": {"formation_energy_eV_per_atom": -1.552, "energy_above_hull_meV_per_atom": 97, "cohesive_energy_eV_per_atom": 5.01, "band_gap_eV": 0.0, "states_at_fermi_level_per_eV_per_atom": 0.32, "unenhanced_sommerfeld_coefficient_mJ_per_K2_per_mol_of_atoms": 0.74, "density_g_per_cm3": 5.05, "volume_Å3_per_atom": 18.68, "magnetic_order": "ferromagnetic", "kind_of_order_is_decided_in_this_method": false, "net_moment_μB_per_formula_unit": 1.0, "formation_energy_with_spin_orbit_eV_per_atom": -1.556, "band_gap_with_spin_orbit_eV": 0.0, "states_at_fermi_level_with_spin_orbit_per_eV_per_atom": 0.34, "dimensions_of_bonding": 3, "is_polar": false, "nearest_neighbours_Å": {"Os–O": 1.74, "Sr–O": 2.5, "Rb–O": 2.89}, "neighbours": {"Rb": "10 O (2 at 2.89, 4 at 2.92 and 4 at 3.47 Å)", "Sr": "6 O (4 at 2.50 and 2 at 2.53 Å) [SrO₆ octahedron, angles 74 to 106°]", "Os": "4 O (1 at 1.74, 2 at 1.76 and 1 at 1.77 Å) [OsO₄, with angles of 99, 101, 130 and 131°]", "O1": "1 Os at 1.77 Å and 1 Sr at 2.53 Å", "O2": "1 Os at 1.74 Å and 3 Rb (1 at 2.89 and 2 at 3.47 Å)", "O3": "1 Os at 1.76 Å, 1 Sr at 2.50 Å and 1 Rb at 2.92 Å"}, "shortest_distances_of_other_pairs_Å": {"Sr–Os": 3.79}, "lowest_mixture_of_other_formulas": [{"formula": "RbOsO4", "space_group": "I4_1/a", "share_of_atoms": 0.5, "formation_energy_eV_per_atom": -1.397, "structure_is_by_analogy": true}, {"formula": "Sr3Os2O9", "space_group": "R-3m", "share_of_atoms": 0.307, "formation_energy_eV_per_atom": -2.127, "structure_is_from": "our own calculations"}, {"formula": "Sr4Os6O19", "space_group": "I23", "share_of_atoms": 0.127, "formation_energy_eV_per_atom": -1.815, "structure_is_from": "Alexandria"}, {"formula": "OsO4", "space_group": "C2/c", "share_of_atoms": 0.066, "formation_energy_eV_per_atom": -1.023, "structure_is_from": "the Materials Project"}], "energy_above_that_mixture_meV_per_atom": 97, "lower_form_from_a_second_start": {"space_group": "C2/m", "cell": {"a": 8.3, "b": 6.191, "c": 8.841, "beta": 94.1}, "sites": [["Rb", "2a", 0, 0, 0], ["Sr", "2c", 0, 0, 0.5], ["Os", "4i", 0.4181, 0, 0.7316], ["O", "4i", 0.3, 0, 0.5561], ["O", "4i", 0.3263, 0, 0.9027], ["O", "8j", -0.0257, 0.2537, 0.2764]]}}, "structure": {"cell": {"a": 8.035, "b": 6.211, "c": 8.991, "beta": 92.35}, "sites": [["Rb", "2a", 0, 0, 0], ["Sr", "2c", 0, 0, 0.5], ["Os", "4i", 0.4155, 0, 0.7256], ["O", "4i", 0.3126, 0, 0.5476], ["O", "4i", 0.3379, 0, 0.9028], ["O", "8j", -0.0072, 0.2421, 0.2781]], "relaxed_in": "r²SCAN", "before_relaxation": {"source": "a calculated one from the Alexandria database", "space_group": "C2/m", "cell": {"a": 8.592, "b": 6.377, "c": 9.046, "beta": 91.22}, "sites": [["Rb", "2a", 0, 0, 0], ["Sr", "2c", 0, 0, 0.5], ["Os", "4i", 0.3948, 0, 0.727], ["O", "4i", 0.2909, 0, 0.5537], ["O", "4i", 0.3284, 0, 0.9098], ["O", "8j", 0.0188, 0.2451, 0.2822]]}}, "notes_on_the_results": {"notes": ["A second start reached a lower form with another magnetic state, so the kind of order isn't decided.", "Through its 6 O, Sr shares corners with 6 Os. Through its 4 O, Os shares corners with 3 Sr. That count leaves out Rb.", "Started from a learned potential's guess instead, DFT relaxes the crystal into another form, with space group C2/m and 18.88 Å³ per atom, which is 10 meV per atom lower, and which the energy above the hull doesn't count. That form is antiferromagnetic, with moments of up to 0.47 μB within atomic spheres.", "Neighbours in that form: Rb has 10 O (2 at 2.90, 4 at 2.93 and 4 at 3.50 Å). Sr has 6 O (2 at 2.50 and 4 at 2.52 Å) [SrO₆ octahedron, angles 77 to 103°]. Os has 4 O (1 at 1.74, 2 at 1.77 and 1 at 1.78 Å) [OsO₄ tetrahedron, angles 102 to 121°]. O1 has 1 Os at 1.78 Å and 1 Sr at 2.50 Å. O2 has 1 Os at 1.74 Å and 3 Rb (1 at 2.90 and 2 at 3.50 Å). O3 has 1 Os at 1.77 Å, 1 Sr at 2.52 Å and 1 Rb at 2.93 Å. The shortest Sr–Os distance is 3.80 Å and Rb–Os 3.93 Å.", "The other values and the later notes are of the crystal, and not of that form.", "The magnetic order is undecided, since a rougher run with opposed spins, which are slight within the atomic spheres, ended near or below parallel spins and wasn't followed up."]}, "run_times": {"relaxation_and_ground_state": ["The learned potential PET-MAD, first guess at the structure, which DFT may not use (12 atoms): 20 s on 4 vCPUs (AMD EPYC).", "r²SCAN single point, 11 runs (12 atoms): from 14 s (48 k-points, spin-polarised) to 54 s (100 k-points, spin-polarised, light settings) on 4 vCPUs (Intel Xeon), summing to 5.3 min.", "r²SCAN single point, 21 runs: from 7 s (12 atoms, 128 k-points, spin-polarised, light settings) to 1.9 min (24 atoms, 192 k-points, spin-polarised) on 16 vCPUs (Intel Xeon), summing to 8.0 min.", "r²SCAN relaxation, 4 runs (12 atoms, spin-polarised): from 7 s (72 k-points, 2 steps) to 53 s (192 k-points, 9 steps) on 16 vCPUs (Intel Xeon), summing to 1.7 min.", "r²SCAN single point with band energies, 2 runs (12 atoms, 384 k-points, spin-polarised): 20 s (bands at 59 k-points) and 29 s (bands at 298 k-points) on 16 vCPUs (Intel Xeon).", "r²SCAN single point with density of states (12 atoms, 108 k-points, 864-point k-mesh for the density of states, spin-polarised): 18 s on 16 vCPUs (Intel Xeon).", "r²SCAN+SOC single point with density of states (12 atoms, 108 k-points, 864-point k-mesh for the density of states): 67 s on 16 vCPUs (Intel Xeon).", "Together these used 3.6 vCPU-hours."]}}